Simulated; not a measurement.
{"formula": "Ga2TeS2", "space_group": "Cc", "property": "doping limits", "method": {"name": "r²SCAN+rVV10 supercells of the charged native defects, at one k-point, corrected for their size, and set against HSE06's band edges", "program": "VASP 6.6.1, with our DFT code for the band edges and the permittivity, and pydefect 0.10.1 for the correction", "known_error": "Where two crystals' limits differed by 0.75 eV or more, the one with the lower value had reached the higher measured carrier density in 26 of 26 p-type pairs, mostly against three oxides, and 36 of 47 n-type ones, and in wide gaps the limits can be too hopeful by 0.7 eV or more."}, "notes": ["The limits are from vacancies of Ga, Te and S; interstitial Ga, Te and S; the antisites S on Ga, Te on Ga, Ga on S and Ga on Te. Net charges are in brackets, with any spin. With its electrons paired, each is taken at its usual charges, or, if it has none, at growing charges of both signs, up to one that is too great for it, and beyond 4 only as far as its ions' full charges lead. Unpaired electrons are tried where one of those states has a level for them. A listed state needn't be the defect's stable one anywhere in the gap, and at a high charge may include carriers that the host traps beside it. The supercell has 50 atoms, and its images lie 10.5 Å apart. There, at one mean-value k-point, away from Γ, VASP relaxed 76 defect structures with PBEsol, and then, with r²SCAN+rVV10, each defect's best at each charge that it held. A relaxation stops, often at its first step in the second functional, once it is predicted to gain under 4 meV more in the first or 8 meV in the second, and that gain is counted. One that runs out of steps may have up to 50 meV left. The size correction (after Kumagai and Oba) uses a static permittivity of 9.4 to 14.1 by axis.", "A limit is the Fermi level at which the first of these native defects costs nothing, and says nothing of whether a dopant dissolves or is shallow.", "The remaining notes are on the crystal's structure and ground state.", "The gap in r²SCAN+rVV10 is typically 20 to 30% too narrow, by our tests.", "With spin–orbit coupling a gap in r²SCAN+rVV10 is usually too narrow, so it needn't be nearer the real one than the gap without."], "caution": "Some of these results are doubtful; see the notes after them.", "structure": {"cell": {"a": 11.956, "b": 6.483, "c": 7.385, "beta": 119.77}, "sites": [["Ga", "4a", 0, 0.0707, 0], ["Ga", "4a", 0.1481, 0.4065, 0.4809], ["Te", "4a", 0.3529, 0.3598, 0.0979], ["S", "4a", 0.0313, 0.4126, 0.1149], ["S", "4a", 0.1877, 0.0886, 0.6061]], "relaxed_in": "r²SCAN+rVV10", "starting_structure": "a calculated one from the Open Quantum Materials Database"}, "values": {"host_band_gap_eV": 2.53, "p_type_limit_above_valence_band_eV": null, "n_type_limit_below_conduction_band_eV": 0.27, "growth_for_these_limits": "the best for each doping"}, "ground_state": {"method": "r²SCAN+rVV10", "program": "our DFT code", "energy_above_hull_meV_per_atom": 58, "magnetic_order": "none"}, "notes_on_the_results": {"notes": ["Aligned by the mean electrostatic potential, HSE06's valence-band top lies 0.32 eV below r²SCAN+rVV10's, and its conduction-band bottom 0.24 eV above r²SCAN+rVV10's, whose gap is 1.97 eV with the supercell's settings. These values leave out spin–orbit coupling, which narrows the ground state's gap by 0.11 eV. The chemical potentials are bounded by the crystal's competing phases, calculated in our DFT code with r²SCAN+rVV10 at 0 K. Any lower form of its own formula is ignored. These energies put the crystal 40 meV per atom above its competing phases of other formulas, so it is taken as level with them, which narrows the chemical potentials' range or fixes them.", "p-type limit: not settled, since the whole cell rearranged around one form of interstitial Ga (2+, spin 1/2), which might pin first. The structures that did settle put it at 0.49 eV or more, counted from the valence-band top into the gap. With the Fermi level at that value, interstitial Ga (3+) costs nothing. This is with chemical potentials, counted from the elements at 0 K, of −0.88 eV for Ga, −0.05 eV for Te and −0.77 eV for S, in equilibrium with solid Ga₂S₃ from the Materials Project, solid Ga₂Te₃ from the Materials Project and solid Ga₂Te₅ from the Materials Project.", "In that growth, with the Fermi level at the valence-band top, the formation energies, in the order in which the donors would pin it, are −1.48 eV for interstitial Ga (3+), −0.12 eV for interstitial Ga (2+, spin 1/2), 0.52 eV for Ga on S (3+), 0.58 eV for Ga on Te (3+), 1.20 eV for Ga on S (5+), 0.60 eV for the S vacancy (2+), 0.62 eV for the Te vacancy (2+), 0.77 eV for Ga on S (2+, spin 1/2), 1.20 eV for Te on Ga (3+), 1.75 eV for Ga on S (4+, spin 1/2), 1.04 eV for Ga on Te (2+, spin 1/2), 0.68 eV for interstitial Ga (+), 1.45 eV for Te on Ga (2+, spin 1/2), 0.94 eV for Ga on S (+), 3.05 eV for S on Ga (3+), 1.20 eV for the S vacancy (+, spin 1/2), 2.46 eV for S on Ga (2+, spin 1/2), 1.24 eV for Te on Ga (+), 1.55 eV for Ga on Te (+), 2.08 eV for the Te vacancy (+, spin 1/2) and 2.22 eV for S on Ga (+). Where a defect costs more at a greater charge, by these energies it never takes that charge with the Fermi level in the gap. For Ga on Te (5+) there is only a rough estimate from PBEsol, by which it would pin the Fermi level later. Interstitial Ga (3+) has 3 S at 2.31 to 2.42 Å and 1 Te at 2.53 Å, and one Ga atom has moved 1.2 Å away from it.", "n-type limit: 0.27 eV, counted from the conduction-band bottom into the gap. With the Fermi level there, the Ga vacancy (3−) costs nothing. This is with chemical potentials, counted from the elements at 0 K, of −0.67 eV for Ga, −0.19 eV for Te and −0.92 eV for S, in equilibrium with solid Ga₂S₃ from the Materials Project, solid Ga₂Te₃ from the Materials Project and solid Ga₇Te₁₀ from the Materials Project.", "In that growth, with the Fermi level at the conduction-band bottom, the formation energies, in the order in which the acceptors would pin it, are −0.80 eV for the Ga vacancy (3−), −0.30 eV for the S vacancy (2−), −0.19 eV for the Ga vacancy (2−, spin 1/2), 0.19 eV for the Te vacancy (2−), 0.31 eV for Ga on S (3−), 0.55 eV for the Te vacancy (3−, spin 1/2), 0.30 eV for the S vacancy (−, spin 1/2), 1.11 eV for Ga on Te (3−), 0.97 eV for Ga on Te (2−, spin 1/2), 1.18 eV for interstitial S (2−), 1.02 eV for Ga on Te (−), 2.15 eV for interstitial Te (2−), 1.14 eV for Ga on S (−), 1.17 eV for the Te vacancy (−, spin 1/2), 2.14 eV for interstitial S (−, spin 1/2) and 2.63 eV for interstitial Te (−, spin 1/2). Where a defect costs more at a greater charge, by these energies it never takes that charge with the Fermi level in the gap. For a lower form of interstitial Te (2−) there is only a rough estimate from PBEsol, by which it would pin the Fermi level later. Around the Ga vacancy (3−), its 2 nearest S (at first 2.23 to 2.34 Å away) move by under 0.05 Å on average, and its 2 nearest Te (at first 2.60 to 2.63 Å away) move about 0.25 Å inwards.", "HSE06 often falls short in a gap this wide. DD-RSH-CAM, a hybrid whose exact exchange follows the crystal's screening in r²SCAN, puts the band edges 2.9 eV apart, by our DFT code and without spin–orbit coupling. With its edges in place of HSE06's, the same defects would give an n-type limit of 0.51 eV. In our tests on four oxides and nitrides, published n-type limits lay within about 0.2 eV of DD-RSH-CAM's, and three p-type ones between the two hybrids'.", "Interstitial S (3−) and Ga on S (2−) are left out, since each doesn't hold that charge here, and gives electrons to the conduction band or to distant atoms. Whether a defect holds a charge was tested only in PBEsol or r²SCAN, so a state that is left out might be held with the Fermi level between r²SCAN's band edge and HSE06's. A hole or an electron in a wide orbital that is made of a band's own states is taken to move with that band's edge from r²SCAN to HSE06. The formation energies above include that change, which is 0.64 eV for S on Ga (3+), 0.32 eV for S on Ga (2+, spin 1/2) and 0.32 eV for Te on Ga (2+, spin 1/2).", "The remaining notes are on the crystal's structure and ground state.", "The crystal lies 58 meV per atom above another structure of this formula, one from the Materials Project in space group I4_1md."]}, "run_times": {"this_property": ["Our DFT code, r²SCAN single point, 2 runs (10 atoms): 8 s (36 k-points) and 23 s (180 k-points) on 4 vCPUs (AMD EPYC).", "Our DFT code, r²SCAN single point with band energies (10 atoms, 36 k-points, bands at 90 k-points): 10 s on 16 vCPUs (AMD EPYC).", "Our DFT code, r²SCAN single point with band energies, 3 runs (10 atoms): from 8 s (36 k-points, bands at 5 k-points) to 23 s (100 k-points, bands at 4 k-points) on 4 vCPUs, summing to 42 s.", "Our DFT code, HSE06 single point with band energies (10 atoms, 36 k-points, bands at 1 k-point): 84 s on 16 vCPUs (Intel Xeon).", "Our DFT code, r²SCAN DFPT Γ-point phonons, permittivity and Born charges with their ground state (10 atoms, 60 k-points, further k-points of its own for the field's response): 44 s on 16 vCPUs (AMD EPYC).", "pydefect, finite-size charge corrections, 113 runs: 2 to 5 s each on 4 vCPUs, summing to 4.4 min.", "Our DFT code, r²SCAN DFPT permittivity and Born charges with their ground state (10 atoms, 60 k-points, further k-points of its own for the field's response): 39 s on 16 vCPUs (Intel Xeon).", "Our DFT code, RPA@r²SCAN dielectric matrix at one q-point with its ground state (10 atoms, 4 k-points, 1,036 empty bands, 150 eV screening cutoff): 31 s on 16 vCPUs (Intel Xeon).", "Our DFT code, DD-RSH-CAM single point (10 atoms, 36 k-points): 64 s on 16 vCPUs (Intel Xeon).", "Our DFT code, DD-RSH-CAM's screened stand-in single point with band energies (10 atoms, 36 k-points, bands at 1 k-point): 43 s on 16 vCPUs (AMD EPYC).", "Its runs, timed or not, include those on the perfect crystal, and any on an element, but not those behind its hull of competing phases."]}}